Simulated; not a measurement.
{"formula": "KSm(SO4)2·H2O", "space_group": "P2_1/c", "property": "orbital make-up of the electronic states", "method": {"name": "r²SCAN, with Löwdin's projections of the states", "program": "our DFT code", "known_error": "In our tests on 61 crystals, our DFT code and VASP agreed within 0.05 eV on a centre and 1 point on a share nine times in ten, but another choice of orbitals often changes a share by 10 to 60% of itself, and typically moves a centre by 0.1 eV, or by 0.3 for an early metal's d and 0.7 for a metal's p."}, "notes": ["Our DFT code projects the states on free atoms' orbitals, made orthogonal by Löwdin's method, and our own script averages over energy, so counts and shares are approximate.", "A shell's centre is the mean energy of the middle 80% of its filled states, over all its element's atoms, and its marks are the means around their 10% and 90% points. Its count includes its share of the bonds, so a formally empty shell has one too.", "What a shell has below the lowest energy that is counted, as in the 2s bands of N, O and F, is left out, so its count can be short.", "Energies are from the valence-band top, and states are counted down to −12 eV, or −17 for K 3p. A shell may have gaps between its marks, so its centre is a mean and needn't be a level. Weight in a distant band can pull a mark far out, and the centre too.", "The shares of the highest filled and the lowest empty state are means over any states that are degenerate with them. Those within 0.3 eV can differ, since a flatter band nearby can outweigh that state.", "The d shell of Sm is wide enough to take in part of the neighbours' states, so its weight in the filled states can be too high.", "The remaining notes are on the crystal's structure and ground state.", "Sm is calculated as trivalent, with its 4f electrons held in the core, so their moment and levels are left out. Its PAW file is pslibrary's, regenerated with an added f projector that was set by agreement with VASP.", "Sm's empty 4f level may really lie below the conduction band, and narrow the gap.", "The gap in r²SCAN is usually too narrow, unless a real 4f level lies inside it."], "caution": "Some of these results are doubtful; see the notes after them.", "values": {"filled_shells": {"K 3p": {"electrons_per_atom": 6.0, "centre_eV": -10.68, "lower_mark_eV": -10.7, "upper_mark_eV": -10.6}, "Sm 5d": {"electrons_per_atom": 1.1, "centre_eV": -3.8, "lower_mark_eV": -7.4, "upper_mark_eV": -0.7}, "H 1s": {"electrons_per_atom": 0.4, "centre_eV": -6.82, "lower_mark_eV": -7.6, "upper_mark_eV": -4.0}, "S 3p": {"electrons_per_atom": 1.2, "centre_eV": -5.94, "lower_mark_eV": -6.3, "upper_mark_eV": -4.4}, "O 2p": {"electrons_per_atom": 4.9, "centre_eV": -2.76, "lower_mark_eV": -6.6, "upper_mark_eV": -0.3}}, "shares_within_0.3_eV_of_the_valence_band_top_percent": {"O 2p": 98, "the rest": 1}, "shares_within_0.3_eV_of_the_conduction_band_bottom_percent": {"Sm 5d": 19, "H 1s": 12, "O 2p": 3, "S 3p": 2, "the rest": 64}, "shares_of_the_highest_filled_state_percent": {"O 2p": 99, "the rest": 1}, "shares_of_the_lowest_empty_state_percent": {"H 1s": 12, "Sm 5d": 7, "O 2p": 2, "S 3p": 1, "the rest": 78}}, "structure": {"cell": {"a": 9.995, "b": 8.466, "c": 10.274, "beta": 118.54}, "sites": [["K", "4e", 0.2144, 0.1863, 0.1907], ["Sm", "4e", 0.265, 0.658, 0.033], ["H", "4e", 0.2765, 0.5166, 0.4301], ["H", "4e", 0.4064, 0.5018, 0.5923], ["S", "4e", 0.0499, 0.6307, 0.1766], ["S", "4e", 0.4794, 0.6832, 0.8896], ["O", "4e", 0.0539, 0.7447, 0.0683], ["O", "4e", 0.0695, 0.7124, 0.3111], ["O", "4e", 0.0988, 0.0502, 0.3896], ["O", "4e", 0.1774, 0.5185, 0.2129], ["O", "4e", 0.3048, 0.545, 0.5321], ["O", "4e", 0.3309, 0.6013, 0.8359], ["O", "4e", 0.4049, 0.079, 0.6143], ["O", "4e", 0.4603, 0.6813, 0.2904], ["O", "4e", 0.476, 0.2612, 0.959]], "relaxed_in": "r²SCAN", "starting_structure": "a calculated one from the Materials Project"}, "ground_state": {"method": "r²SCAN", "program": "our DFT code", "energy_above_hull_meV_per_atom": 2, "magnetic_order_without_4f_moments": "none"}, "notes_on_the_results": {"notes": ["The highest energy at which K 3p holds most of the states is −10.64 eV, and the next band begins 1.50 eV above that.", "The rest of the states lies in shells that aren't named, such as most elements' outer s, or in no orbital, as between the atoms. At the conduction-band bottom it is so large that the named shells are a poor description. Most metals' empty p shells aren't projected on, so their neighbours' counts and shares take in part of that weight."]}, "run_times": {"this_property": ["Our DFT code, r²SCAN single point with density of states (60 atoms, 3×3×3 k-mesh, 294-point k-mesh for the density of states): 2.7 min on 16 vCPUs (AMD EPYC)."]}}